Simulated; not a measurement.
{"series": "The ions of FeI(CO)ₙ, in the gas", "what_changes": "the number of CO ligands, n", "about": "These values are gathered from the members' own records, and the series may have further members that aren't given here. A pair of members is compared in the methods that have both. The methods disagree on it if two put it in opposite orders, each by more than any stated margin, and it's otherwise too close to tell if one is within that margin. Signs are counted likewise. A percentage is null where the mean size is within the margin. Agreement between methods doesn't show that they're right.", "quantities": [{"quantity": "the vertical ionisation energy, in eV", "methods_and_checks": ["Single points in PySCF, in a triple-zeta basis with diffuse functions (quadruple zeta for CCSD(T)), on ωB97X-D3(BJ) structures, with a shared spin–orbit shift and, unless the value is vertical, zero-point energy. A member may never have been made. The check that follows covers only the members that are marked as within it. On 24 measured vertical ionisation energies of transition metals' compounds (d⁰ and d¹⁰ halides and oxides, metallocenes and two carbonyls), ωB97M-V is off by a mean of 0.22 eV (2.3%), which passes the limit of 5% that was set beforehand, as do its trends."], "members": [{"member": "FeI", "note": "The methods disagree on the spin of FeI: the quartet is lower in ωB97M-V, by up to 0.26 eV. The relaxed FeI is taken as the sextet in every method.", "ωB97M-V": 7.62, "PBE0-D3(BJ)": 7.69, "r²SCAN-D4": 7.68, "B2GP-PLYP-D3(BJ)": 7.72, "CCSD(T)": 7.76}, {"member": "FeI(CO)", "ωB97M-V": 8.44, "PBE0-D3(BJ)": 8.33, "r²SCAN-D4": 8.37, "B2GP-PLYP-D3(BJ)": 8.79, "CCSD(T)": 8.39}, {"member": "FeI(CO)2", "ωB97M-V": 8.16, "PBE0-D3(BJ)": 8.16, "r²SCAN-D4": 8.26, "B2GP-PLYP-D3(BJ)": 8.21, "CCSD(T)": 7.99}, {"member": "FeI(CO)3", "note": "The methods disagree on the spin of FeI(CO)3: the quartet is lower in ωB97M-V, by up to 0.02 eV. The relaxed FeI(CO)3 is taken as the doublet in every method.", "ωB97M-V": 8.31, "PBE0-D3(BJ)": 8.32, "r²SCAN-D4": 8.51, "B2GP-PLYP-D3(BJ)": 8.91, "CCSD(T)": 8.43}, {"member": "FeI(CO)4", "ωB97M-V": 8.06, "PBE0-D3(BJ)": 8.2, "r²SCAN-D4": 8.2, "B2GP-PLYP-D3(BJ)": 8.8}], "agreement": {"margin": 0.05, "all methods": {"on_each_member's_sign": {"agree": 5, "disagree": 0}, "on_each_pair's_order": {"agree": 7, "disagree": 2, "too_close_to_tell": 1}}, "PBE0-D3(BJ) against ωB97M-V": {"on_each_member's_sign": {"agree": 5, "disagree": 0}, "on_each_pair's_order": {"agree": 8, "disagree": 0, "too_close_to_tell": 2}, "mean_difference": 0.022, "mean_absolute_difference_as_percent_of_the_mean_size": 0.8, "mean_absolute_difference_in_changes_between_members_as_percent_of_their_mean_size": 30.2}, "r²SCAN-D4 against ωB97M-V": {"on_each_member's_sign": {"agree": 5, "disagree": 0}, "on_each_pair's_order": {"agree": 9, "disagree": 1}, "mean_difference": 0.086, "mean_absolute_difference_as_percent_of_the_mean_size": 1.4, "mean_absolute_difference_in_changes_between_members_as_percent_of_their_mean_size": 32.8}, "B2GP-PLYP-D3(BJ) against ωB97M-V": {"on_each_member's_sign": {"agree": 5, "disagree": 0}, "on_each_pair's_order": {"agree": 7, "disagree": 2, "too_close_to_tell": 1}, "mean_difference": 0.368, "mean_absolute_difference_as_percent_of_the_mean_size": 4.5, "mean_absolute_difference_in_changes_between_members_as_percent_of_their_mean_size": 99.5}, "CCSD(T) against ωB97M-V": {"on_each_member's_sign": {"agree": 4, "disagree": 0}, "on_each_pair's_order": {"agree": 5, "disagree": 0, "too_close_to_tell": 1}, "mean_difference": 0.01, "mean_absolute_difference_as_percent_of_the_mean_size": 1.5, "mean_absolute_difference_in_changes_between_members_as_percent_of_their_mean_size": 42.1}}}, {"quantity": "the adiabatic ionisation energy, in eV", "methods_and_checks": ["Single points in PySCF, in a triple-zeta basis with diffuse functions (quadruple zeta for CCSD(T)), on ωB97X-D3(BJ) structures, with a shared spin–orbit shift and, unless the value is vertical, zero-point energy. A member may never have been made. Each ion has the lowest form that any start reached. Other isomers weren't searched for, and may lie lower. The check that follows covers only the members that are marked as within it. On 23 measured adiabatic ionisation energies of transition metals' compounds (small oxides, carbonyls, Cp compounds and three monofluorides), ωB97M-V is off by a mean of 0.22 eV (2.9%), which passes the limit of 5% that was set beforehand, as do its trends."], "members": [{"member": "FeI", "note": "The methods disagree on the spin of FeI: the quartet is lower in ωB97M-V, by up to 0.26 eV. The relaxed FeI is taken as the sextet in every method.", "ωB97M-V": 7.52, "PBE0-D3(BJ)": 7.61, "r²SCAN-D4": 7.57, "B2GP-PLYP-D3(BJ)": 7.66, "CCSD(T)": 7.68}, {"member": "FeI(CO)", "ωB97M-V": 8.02, "PBE0-D3(BJ)": 8.15, "r²SCAN-D4": 8.43, "B2GP-PLYP-D3(BJ)": 8.35, "CCSD(T)": 8.06}, {"member": "FeI(CO)2", "ωB97M-V": 7.74, "PBE0-D3(BJ)": 7.82, "r²SCAN-D4": 8.1, "B2GP-PLYP-D3(BJ)": 7.85, "CCSD(T)": 7.7}, {"member": "FeI(CO)3", "note": "The methods disagree on the spin of FeI(CO)3: the quartet is lower in ωB97M-V, by up to 0.02 eV. The relaxed FeI(CO)3 is taken as the doublet in every method. The methods disagree on the spin of FeI(CO)3⁺: the triplet is lower in r²SCAN-D4, by up to 0.08 eV. The relaxed FeI(CO)3⁺ is taken as the quintet in every method. Its own record has more doubts.", "ωB97M-V": 7.53, "PBE0-D3(BJ)": 7.83, "r²SCAN-D4": 8.54, "B2GP-PLYP-D3(BJ)": 8.51, "CCSD(T)": 7.91}, {"member": "FeI(CO)4", "ωB97M-V": 7.88, "PBE0-D3(BJ)": 8.1, "r²SCAN-D4": 8.21, "B2GP-PLYP-D3(BJ)": 8.76}], "agreement": {"margin": 0.05, "all methods": {"on_each_member's_sign": {"agree": 5, "disagree": 0}, "on_each_pair's_order": {"agree": 4, "disagree": 4, "too_close_to_tell": 2}}, "PBE0-D3(BJ) against ωB97M-V": {"on_each_member's_sign": {"agree": 5, "disagree": 0}, "on_each_pair's_order": {"agree": 7, "disagree": 0, "too_close_to_tell": 3}, "mean_difference": 0.164, "mean_absolute_difference_as_percent_of_the_mean_size": 2.1, "mean_absolute_difference_in_changes_between_members_as_percent_of_their_mean_size": 42.2}, "r²SCAN-D4 against ωB97M-V": {"on_each_member's_sign": {"agree": 5, "disagree": 0}, "on_each_pair's_order": {"agree": 6, "disagree": 3, "too_close_to_tell": 1}, "mean_difference": 0.432, "mean_absolute_difference_as_percent_of_the_mean_size": 5.6, "mean_absolute_difference_in_changes_between_members_as_percent_of_their_mean_size": 148.1}, "B2GP-PLYP-D3(BJ) against ωB97M-V": {"on_each_member's_sign": {"agree": 5, "disagree": 0}, "on_each_pair's_order": {"agree": 6, "disagree": 3, "too_close_to_tell": 1}, "mean_difference": 0.488, "mean_absolute_difference_as_percent_of_the_mean_size": 6.3, "mean_absolute_difference_in_changes_between_members_as_percent_of_their_mean_size": 183.7}, "CCSD(T) against ωB97M-V": {"on_each_member's_sign": {"agree": 4, "disagree": 0}, "on_each_pair's_order": {"agree": 3, "disagree": 1, "too_close_to_tell": 2}, "mean_difference": 0.135, "mean_absolute_difference_as_percent_of_the_mean_size": 2.0, "mean_absolute_difference_in_changes_between_members_as_percent_of_their_mean_size": 80.7}}}, {"quantity": "the adiabatic electron affinity, in eV", "methods_and_checks": ["Single points in PySCF, in a triple-zeta basis with diffuse functions (quadruple zeta for CCSD(T)), on ωB97X-D3(BJ) structures, with a shared spin–orbit shift and, unless the value is vertical, zero-point energy. A member may never have been made. Each ion has the lowest form that any start reached. Other isomers weren't searched for, and may lie lower. The check that follows covers only the members that are marked as within it. On 36 measured adiabatic electron affinities of transition metals' compounds (mostly oxides and carbonyls, with only two halides), ωB97M-V is off by a mean of 0.20 eV (9.8%), which passes the limit of 12% that was set beforehand, as do its trends."], "members": [{"member": "FeI", "note": "The methods disagree on the spin of FeI: the quartet is lower in ωB97M-V, by up to 0.26 eV. The relaxed FeI is taken as the sextet in every method.", "ωB97M-V": 1.91, "PBE0-D3(BJ)": 1.67, "r²SCAN-D4": 1.83, "B2GP-PLYP-D3(BJ)": 1.61, "CCSD(T)": 1.77}, {"member": "FeI(CO)", "note": "In ωB97M-V, FeI(CO)⁻ is a mixture of spins (⟨S²⟩ is 2.41, against 2.00 for a pure triplet), and no energy is corrected for that.", "ωB97M-V": 1.47, "PBE0-D3(BJ)": 1.41, "r²SCAN-D4": 1.51, "B2GP-PLYP-D3(BJ)": 1.06, "CCSD(T)": 1.72}, {"member": "FeI(CO)2", "note": "ωB97M-V is 0.40 eV from CCSD(T) for this value, so the main value is unsure. In ωB97M-V, FeI(CO)2⁻ is a mixture of spins (⟨S²⟩ is 2.40, against 2.00 for a pure triplet), and no energy is corrected for that.", "ωB97M-V": 1.93, "PBE0-D3(BJ)": 2.17, "r²SCAN-D4": 2.65, "B2GP-PLYP-D3(BJ)": 1.99, "CCSD(T)": 2.33}, {"member": "FeI(CO)3", "note": "The methods disagree on the spin of FeI(CO)3: the quartet is lower in ωB97M-V, by up to 0.02 eV. The relaxed FeI(CO)3 is taken as the doublet in every method. The methods disagree on the spin of FeI(CO)3⁻: the singlet is lower in B2GP-PLYP-D3(BJ), by up to 0.92 eV. The relaxed FeI(CO)3⁻ is taken as the triplet in every method. Its own record has more doubts.", "ωB97M-V": 2.59, "PBE0-D3(BJ)": 2.75, "r²SCAN-D4": 3.0, "B2GP-PLYP-D3(BJ)": 2.1, "CCSD(T)": 2.81}, {"member": "FeI(CO)4", "note": "The double hybrid lies 1.12 eV outside the other functionals' range for this value. Either side may be wrong, as where one determinant describes a species badly.", "ωB97M-V": 2.4, "PBE0-D3(BJ)": 2.59, "r²SCAN-D4": 2.92, "B2GP-PLYP-D3(BJ)": 4.04}], "agreement": {"margin": 0.05, "all methods": {"on_each_member's_sign": {"agree": 5, "disagree": 0}, "on_each_pair's_order": {"agree": 7, "disagree": 1, "too_close_to_tell": 2}}, "PBE0-D3(BJ) against ωB97M-V": {"on_each_member's_sign": {"agree": 5, "disagree": 0}, "on_each_pair's_order": {"agree": 9, "disagree": 0, "too_close_to_tell": 1}, "mean_difference": 0.058, "mean_absolute_difference_as_percent_of_the_mean_size": 8.6, "mean_absolute_difference_in_changes_between_members_as_percent_of_their_mean_size": 44.3}, "r²SCAN-D4 against ωB97M-V": {"on_each_member's_sign": {"agree": 5, "disagree": 0}, "on_each_pair's_order": {"agree": 9, "disagree": 0, "too_close_to_tell": 1}, "mean_difference": 0.322, "mean_absolute_difference_as_percent_of_the_mean_size": 17.2, "mean_absolute_difference_in_changes_between_members_as_percent_of_their_mean_size": 76.2}, "B2GP-PLYP-D3(BJ) against ωB97M-V": {"on_each_member's_sign": {"agree": 5, "disagree": 0}, "on_each_pair's_order": {"agree": 8, "disagree": 1, "too_close_to_tell": 1}, "mean_difference": 0.1, "mean_absolute_difference_as_percent_of_the_mean_size": 28.2, "mean_absolute_difference_in_changes_between_members_as_percent_of_their_mean_size": 173.3}, "CCSD(T) against ωB97M-V": {"on_each_member's_sign": {"agree": 4, "disagree": 0}, "on_each_pair's_order": {"agree": 4, "disagree": 0, "too_close_to_tell": 2}, "mean_difference": 0.183, "mean_absolute_difference_as_percent_of_the_mean_size": 12.8, "mean_absolute_difference_in_changes_between_members_as_percent_of_their_mean_size": 48.8}}}, {"quantity": "the peak of the total cross section for ionisation by electrons, in Å²", "methods_and_checks": ["The binary-encounter-Bethe (BEB) model, on PySCF's Hartree–Fock orbitals with its threshold moved to DFT's ionisation energy, or on G₀W₀'s levels from ωB97X-D3(BJ). Both have core potentials beyond Ne. On 1 measured peak cross section of a transition metal's compound, BEB on Hartree–Fock's levels is off by 0.30 Å² (2.0%), but that is too few to judge."], "members": [{"member": "FeI", "note": "The methods disagree on the spin of FeI: the quartet is lower in ωB97M-V, by up to 0.26 eV. The relaxed FeI is taken as the sextet in every method.", "BEB on Hartree–Fock's levels": 9.45, "BEB on G₀W₀'s levels": 9.87}, {"member": "FeI(CO)", "BEB on Hartree–Fock's levels": 10.6, "BEB on G₀W₀'s levels": 12.0}, {"member": "FeI(CO)2", "BEB on Hartree–Fock's levels": 12.9, "BEB on G₀W₀'s levels": 15.1}, {"member": "FeI(CO)3", "note": "The methods disagree on the spin of FeI(CO)3: the quartet is lower in ωB97M-V, by up to 0.02 eV. The relaxed FeI(CO)3 is taken as the doublet in every method.", "BEB on Hartree–Fock's levels": 15.7, "BEB on G₀W₀'s levels": 17.7}, {"member": "FeI(CO)4", "BEB on Hartree–Fock's levels": 17.5, "BEB on G₀W₀'s levels": 20.2}], "agreement": {"BEB on G₀W₀'s levels against BEB on Hartree–Fock's levels": {"on_each_member's_sign": {"agree": 5, "disagree": 0}, "on_each_pair's_order": {"agree": 10, "disagree": 0}, "mean_difference": 1.74, "mean_absolute_difference_as_percent_of_the_mean_size": 13.2, "mean_absolute_difference_in_changes_between_members_as_percent_of_their_mean_size": 25.3}}}, {"quantity": "the mean static electronic polarisability, in Å³", "methods_and_checks": ["ωB97M-V without its VV10 term, in PySCF, with all electrons in x2c-TZVPPall and diffuse functions. The polarisability is the electronic part alone, from the dipole in small static fields. The check that follows covers only the members that are marked as within it. On 16 measured polarisabilities (of hydrides, halides, three metallocenes and OsO4), ωB97M-V is off by a mean of 0.31 Å³ (3.6%), which passes the limit of 6% that was set beforehand, as do its trends."], "members": [{"member": "FeI", "note": "The methods disagree on the spin of FeI: the quartet is lower in ωB97M-V, by up to 0.26 eV. The relaxed FeI is taken as the sextet in every method.", "ωB97M-V": 11.8}, {"member": "FeI(CO)", "ωB97M-V": 13.3}, {"member": "FeI(CO)2", "ωB97M-V": 15.1}, {"member": "FeI(CO)3", "note": "The methods disagree on the spin of FeI(CO)3: the quartet is lower in ωB97M-V, by up to 0.02 eV. The relaxed FeI(CO)3 is taken as the doublet in every method.", "ωB97M-V": 16.7}, {"member": "FeI(CO)4", "ωB97M-V": 18.5}]}]}